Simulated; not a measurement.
{"formula": "FePd2Pt6", "space_group": "P4_2/mnm", "property": "magnetic ground state among collinear orders", "method": {"name": "r²SCAN", "program": "dft", "known_error": "On metals of V to Ni other than oxides and halides in our tests, it told rightly whether a magnet has a net moment or is an antiferromagnet in 82 of 96, made strong magnets' net moments 14% too large on average, and gave moments to 13 of 22 that have no magnetic order. Its competing phases and elements may have used any of our builds. Put on one zero, their energies agreed within 0.13 meV per atom in nine of ten, but about one magnetic run in fifty ended in another state."}, "notes": ["The moments are spins alone, and a site's is that within a sphere whose radius is about 0.4 of its atom's shortest bond.", "A label such as Pt1 counts that element's sites, in the structure's order.", "The values with spin–orbit coupling rest on a further run, with no atom moved and the spins started along c. All the others leave it out.", "Moments that are too large can reverse the polarisation's sign, as they do in iron.", "r²SCAN puts the magnetic metals Cr, Fe and Co too low in energy beside many of their compounds, so one that has been made can seem unstable, most of all where that element is among its competing phases.", "In our tests r²SCAN made most magnetic metals' net moments too large, a few by over half. A weak moment can be several times too large, and even a large one may not be real."], "caution": "Some of these results are doubtful; see the notes after them.", "values": {"magnetic_order": "ferromagnetic", "kind_of_order_is_decided_in_this_method": true, "net_moment_μB_per_formula_unit": 5.84, "magnetisation_T": 0.51, "site_moments_μB": {"Fe": 3.59, "Pd": 0.31, "Pt1": 0.33, "Pt2": 0.29}, "spin_polarisation_at_fermi_level_percent": -9, "with_spin_orbit": {"sizes_of_spin_moments_μB": {"Fe": 3.57, "Pd": 0.26, "Pt": 0.27}, "net_spin_moment_μB_per_formula_unit": 5.52}, "without_it_on_the_same_k_points": {"sizes_of_spin_moments_μB": {"Fe": 3.59, "Pd": 0.31, "Pt": 0.32}, "net_spin_moment_μB_per_formula_unit": 5.93}, "list_of_orders": [{"order": "parallel spins", "energy_meV_per_magnetic_atom": 0}, {"order": "spins opposed in none of the Fe–Fe pairs at 3.88 Å and 1/4 at 6.19 Å", "energy_meV_per_magnetic_atom": 30}, {"order": "spins opposed in none of the Fe–Fe pairs at 3.88 Å and half at 6.19 Å", "energy_meV_per_magnetic_atom": 53}, {"order": "spins opposed in none of the Fe–Fe pairs at 3.88 Å and all at 6.19 Å", "energy_meV_per_magnetic_atom": 64}, {"order": "spins opposed in all of the Fe–Fe pairs at 3.88 Å and half at 6.19 Å", "energy_meV_per_magnetic_atom": 105}]}, "structure": {"cell": {"a": 8.316, "c": 3.877}, "sites": [["Fe", "2a", 0, 0, 0], ["Pd", "4f", 0.3372, 0.3372, 0], ["Pt", "4g", 0.3377, 0.6623, 0], ["Pt", "8i", 0.0012, 0.3292, 0]], "relaxed_in": "r²SCAN", "starting_structure": "a guess, made by putting other elements into another crystal's structure, and relaxing or resizing it with learned potentials"}, "ground_state": {"method": "r²SCAN", "program": "dft", "energy_above_hull_meV_per_atom": 4}, "notes_on_the_results": {"notes": ["By their coarse meshes of k-points, the list's energies can be several meV off.", "The polarisation is averaged over about 0.1 eV, and is negative since it favours the minority spin.", "This is the lowest state found from seven collinear starts. The list's distances and energies, per Fe, are from rougher runs with fewer k-points, on the structure relaxed from parallel spins. With the two compared states relaxed and with the full k-points, the best other state of short period (spins opposed in none of the pairs at 3.88 Å and half at 6.19 Å) lies 68 meV per Fe higher. An order that turns over less often, as with two layers up and two down, or unevenly, as with one spin in four, lies closer to parallel spins, at +30 meV per Fe in the rougher runs, but isn't counted as the best other state. The list leaves out the state without moments, which lies at +2465."]}}